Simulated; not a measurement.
{"formula": "BaTiTeO6", "space_group": "P-31c", "property": "lattice thermal conductivity", "of": {"temperature_K": 600}, "method": {"name": "the phonons' Boltzmann equation with three-phonon, four-phonon and isotope scattering, and wave-like tunnelling between branches, on forces from r²SCAN", "program": "The DFT code, phono3py 4.13 and FourPhonon 1.3, with our own scripts for the force constants", "known_error": "In our test of r²SCAN near 300 K on 44 crystals that are bonded in three dimensions, it lay typically 13% above single crystals' measured values and 50% above polycrystals', and one in ten was off by a factor of 2."}, "notes": ["The crystal is taken as perfectly ordered, and any mixing of its elements on one kind of site, as in a solid solution, would usually lower the conductivity, and greatly if their masses differ widely.", "The conductivity is a mean over directions, for the perfect lattice as it is at 0 K, whether or not that survives to this temperature.", "The force constants were fitted to the forces in 78 randomly displaced supercells, with Born charges found by perturbation theory with r²SCAN.", "The strongest bonds set the cubic forces' share, which says little of a loosely held atom.", "The carriers' medians are weighted by the heat that each mode carries, and that of the free path needn't be the product of the other two. These medians follow whichever modes still carry the heat, so more scattering can raise them.", "Branches are counted from the lowest at each wavevector.", "The phonons' mesh has 405 wavevectors, and a listed mode's share of the heat is that of all its equivalent wavevectors together. The modes nearest Γ also stand for the longer waves that the mesh misses, so their shares, and those of the lowest frequencies, depend on the mesh.", "Tunnelling between branches is in the conductivity, and is left out of the shares of the heat and of the medians.", "Wavevectors q are in the reciprocal axes of the conventional cell.", "The values leave out spin–orbit coupling.", "The remaining notes are on the crystal's structure and ground state.", "In a wide-gap oxide of Ti, V, Nb, Ta, Mo or W, the gap in r²SCAN is typically 0 to 15% below the measured edge of absorption, by our tests."], "caution": "Some of these results are doubtful; see the notes after them.", "values": {"conductivity_W_per_m_K": 2.5, "conductivity_by_axis_W_per_m_K": {"a": 2.9, "b": 2.9, "c": 1.7}, "isotopically_pure_conductivity_W_per_m_K": 2.5, "conductivity_in_100_nm_grains_W_per_m_K": 2.2, "conductivity_by_axis_within_one_100_nm_grain_W_per_m_K": {"a": 2.6, "b": 2.6, "c": 1.4}, "frequency_below_which_heat_is_carried_in_100_nm_grains_cm-1": {"50%": 66, "90%": 254}, "percent_of_heat_by_the_lowest_three_branches_in_100_nm_grains": 44, "lattice_thermal_diffusivity_mm2_per_s": 0.99, "isochoric_heat_capacity_MJ_per_m3_K": 2.52, "heat_carriers": {"median_free_path_nm": 9.3, "median_speed_km_per_s": 2.6, "median_lifetime_ps": 4.2, "percent_of_heat_capacity_that_carries_half_the_heat": 1.9}, "frequency_below_which_heat_is_carried_cm-1": {"50%": 58, "90%": 213}, "percent_of_heat_by_frequency_cm-1": {"0 to 50": 29, "50 to 100": 47, "100 to 150": 8, "150 to 200": 6, "200 to 250": 2, "250 to 300": 1, "300 to 350": 3, "over 350": 5}, "percent_of_heat_by_branch": {"1": 17, "2": 15, "3": 19, "4": 11, "5": 8, "6": 4, "7 to 54": 27}, "modes_that_carry_the_most_heat": [{"branch": 3, "at": "q = (1/9, 0, 0)", "equivalent_wavevectors": 6, "frequency_cm-1": 51, "speed_km_per_s": 5.7, "lifetime_ps": 9.9, "percent_of_heat": 6.8}, {"branch": 4, "at": "q = (1/9, 0, 1/5)", "equivalent_wavevectors": 12, "frequency_cm-1": 56, "speed_km_per_s": 5.3, "lifetime_ps": 5.3, "percent_of_heat": 5.0}, {"branch": 3, "at": "q = (0, 0, 1/5)", "equivalent_wavevectors": 2, "frequency_cm-1": 27, "speed_km_per_s": 4.6, "lifetime_ps": 44, "percent_of_heat": 4.6}, {"branch": 1, "at": "q = (1/9, 0, 1/5)", "equivalent_wavevectors": 12, "frequency_cm-1": 27, "speed_km_per_s": 3.0, "lifetime_ps": 12, "percent_of_heat": 3.8}, {"branch": 2, "at": "q = (1/9, 0, 1/5)", "equivalent_wavevectors": 12, "frequency_cm-1": 30, "speed_km_per_s": 3.3, "lifetime_ps": 9.9, "percent_of_heat": 3.6}, {"branch": 2, "at": "q = (1/9, 0, 0)", "equivalent_wavevectors": 6, "frequency_cm-1": 29, "speed_km_per_s": 3.5, "lifetime_ps": 6.4, "percent_of_heat": 1.6}, {"branch": 1, "at": "q = (1/9, 0, 2/5)", "equivalent_wavevectors": 12, "frequency_cm-1": 35, "speed_km_per_s": 2.9, "lifetime_ps": 7.4, "percent_of_heat": 1.6}, {"branch": 5, "at": "q = (1/9, 0, 2/5)", "equivalent_wavevectors": 12, "frequency_cm-1": 66, "speed_km_per_s": 4.0, "lifetime_ps": 3.2, "percent_of_heat": 1.3}], "heat_capacity_weighted_anharmonic_linewidth_percent_of_frequency": 3.8, "cubic_forces_at_classical_thermal_displacements_percent_of_harmonic": 20, "four_phonon_percent_of_heat_carrying_phonons_scattering": 11, "tunnelling_percent_of_conductivity": 16}, "structure": {"cell": {"a": 5.233, "c": 11.494}, "sites": [["Ba", "2b", 0, 0, 0], ["Ti", "2c", "1/3", "2/3", 0.25], ["Te", "2d", "2/3", "1/3", 0.25], ["O", "12i", 0.0058, 0.3938, 0.6548]], "relaxed_in": "r²SCAN", "starting_structure": "a calculated one from the Alexandria database"}, "ground_state": {"method": "r²SCAN", "program": "dft", "energy_above_hull_meV_per_atom": 0, "magnetic_order": "none"}, "notes_on_the_results": {"notes": ["The conductivity would be 11% higher without four-phonon scattering, and unchanged in the relaxation-time approximation.", "Our own correction for the longest sound waves, which phono3py's mesh samples poorly, gives 9% of the conductivity.", "The grains' walls are taken to scatter every phonon. The conductivity in grains includes 0.39 W/(m K) of tunnelling, which was calculated again with the walls' scattering added to the modes' widths. The values by axis within one grain include tunnelling.", "Tunnelling isn't calculated again for the mean values without four-phonon scattering and with one isotope of each element, but is held at 0.39 W/(m K).", "By the fitted force constants, the lowest optical mode at Γ is 61 cm⁻¹, moving the atoms mostly perpendicular to c, with 47% of its kinetic energy on Te, 35% on O and 17% on Ti; and the lowest mode of the waves that double the cell, at M, is 36 cm⁻¹, moving the atoms mostly perpendicular to c, with 60% of its kinetic energy on Ba, 17% on O and 14% on Te. Under 40 cm⁻¹ the fit can be off by tens of cm⁻¹, and can hide a weak instability. A mode can be low because its atoms are heavy, so these shares needn't show which atom is held most loosely.", "A separate calculation of its harmonic spectrum, by frozen waves, found no imaginary mode at its own wavevectors."]}, "run_times": {"this_property": ["Drawing of randomly displaced supercells: 2 s on 4 vCPUs (Intel Xeon).", "r²SCAN single point, 60 runs: from 6 s (90 atoms, 2 k-points) to 27 s (90 atoms, 2×2×2 k-mesh) on 16 vCPUs (AMD EPYC), summing to 11 min.", "r²SCAN single point, 22 runs: from 13 s (54 atoms, 3 k-points) to 32 s (54 atoms, 6 k-points) on 4 vCPUs (AMD EPYC), summing to 8.3 min.", "r²SCAN DFPT permittivity and Born charges with their ground state (18 atoms, 48 k-points, further k-points of its own for the field's response): 18 s on 16 vCPUs (AMD EPYC).", "phono3py and FourPhonon, phonon Boltzmann transport with three-phonon scattering and randomly sampled four-phonon processes, after a fit of force constants to given forces (18 atoms, 405 three-phonon q-points): 3.8 min on 16 vCPUs (AMD EPYC).", "Together these used 4.7 vCPU-hours."]}}